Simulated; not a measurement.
{"formula": "Ho3Tl5", "space_group": "Cmcm", "property": "core-level shift in X-ray photoemission", "of": {"line": "Tl 4f", "reference": "thallium, in space group 194"}, "method": {"name": "r²SCAN without spin–orbit coupling, with a core electron lifted to the Fermi level on one atom in a supercell of 48 atoms, and the valence electrons relaxed (ΔSCF). Our own script subtracts the reference crystal's result", "program": "VASP 6.6.1", "known_error": "In our tests on 43 lines of metals it missed the measured shifts by 0.3 eV on average, and Pd's and Pt's in intermetallics were about 0.6 too high."}, "notes": ["The sites of Tl are numbered as the structure lists them, and a value without a site is the mean over its atoms.", "A positive shift is a higher binding energy than the reference's. The initial-state part is from the level's depth in the ground state, and the screening part is positive where the hole is screened less well than in the reference. Satellites, vibrations and surfaces are left out.", "The level's depth is from the crystal's own cell, and the screening part from two runs of the supercell with the same settings, with the hole and without. There the hole's atom is a species of its own, and the others may have softer PAW files.", "The reference was calculated at its measured structure.", "The remaining notes are on the crystal's structure and ground state.", "Ho is calculated as trivalent, with its 4f electrons held in the core, so their moment and levels are left out. Its PAW file is pslibrary's, regenerated with an added f projector that was set by agreement with VASP.", "The ground state's values with spin–orbit coupling are our DFT code's without it, plus the changes that VASP finds in r²SCAN, since our DFT code can't add it with our PAW files that hold 4f electrons in the core."], "structure": {"cell": {"a": 9.955, "b": 8.057, "c": 10.424}, "sites": [["Ho", "4c", 0, 0.1147, 0.25], ["Ho", "8e", 0.2946, 0, 0], ["Tl", "4c", 0, 0.5032, 0.25], ["Tl", "8f", 0, 0.197, 0.5373], ["Tl", "8g", 0.2212, 0.7922, 0.25]], "relaxed_in": "r²SCAN", "starting_structure": "a calculated one from the Materials Project"}, "values": {"binding_energy_from_the_fermi_level_eV": 117.6, "binding_energy_shift_eV": -0.2, "initial_state_part_eV": 0.01, "screening_part_eV": -0.21, "binding_energy_from_the_fermi_level_by_site_eV": {"Tl1": 117.64, "Tl2": 117.6, "Tl3": 117.58}, "binding_energy_shift_by_site_eV": {"Tl1": -0.16, "Tl2": -0.2, "Tl3": -0.22}, "initial_state_part_by_site_eV": {"Tl1": 0.07, "Tl2": 0.0, "Tl3": -0.02}, "screening_part_by_site_eV": {"Tl1": -0.22, "Tl2": -0.2, "Tl3": -0.2}, "counted_from": "the Fermi level", "reference_counted_from": "the Fermi level"}, "ground_state": {"method": "r²SCAN", "program": "our DFT code", "energy_above_hull_meV_per_atom": 0, "magnetic_order_without_4f_moments": "none"}, "run_times": {"this_property": ["VASP, r²SCAN ground state with its core levels, 2 runs: 33 s (2 atoms, 4,332 k-points) and 7.5 min (16 atoms, 216 k-points) on 16 vCPUs (AMD EPYC).", "VASP, r²SCAN ΔSCF core-level binding energy from a ground state and a core-hole run, 4 runs: from 3.4 min (36 atoms, 3×3×3 k-mesh) to 12 min (48 atoms, 24 k-points) on 16 vCPUs, summing to 34 min.", "Together these used 11 vCPU-hours.", "Its runs, timed or not, include those on its reference."]}}